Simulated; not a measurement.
{"material": "amorphous Ge₁₈Te₅₈Se₂₄", "family": "selector and phase-change alloys", "design": {"base": "Te", "second": "Ge", "second_percent": 18, "third": "Se", "third_percent": 24, "fourth": null, "fourth_percent": 0}, "nominal_atomic_percent": {"Ge": 18.0, "Se": 24.0, "Te": 58.0}, "method": "One cell of this glass, which learned potentials quenched from the melt and DFT then relaxed. One cell's values scatter about the glass's. The melts were cooled under a load, which was chosen to bring six trial glasses near their measured densities. So fast a quench leaves more disorder than a real glass has, and the composition may really crystallise or unmix. The cells were relaxed in r²SCAN+rVV10 at one k-point, without spin, first by VASP and then more tightly by our DFT code, which moved this cell's atoms by up to 1.15 Å. The density, the neighbours, the spectrum and HSE06's levels are our DFT code's, of the cells as it left them. The moduli, the formation energy and any dielectric constant are VASP's, of the cells as VASP had left them. A cell counts as relaxed if no force is over 0.15 eV/Å. A learned potential proposes how the ions follow a strain or a field, and directions in which it slides are pinned. That can leave one cell's modulus a fifth too high. The moduli are Voigt's averages, an upper bound. Neighbours are counted within 0.4 Å of the sum of their covalent radii but not across four-membered rings, and their means are over the atoms. The mean bond length averages each kind of bond's median. The formation energy is from the elements' crystals and molecules, whose runs had their own cutoff and k-meshes, with no correction. The electrons' responses are plain r²SCAN's. The spectrum is our DFT code's, of independent electrons on a 2×2×2 mesh, with the empty bands raised by HSE06's shift. Tauc's line is fitted where α is 100,000 to 400,000 per cm. The index is at 1550 nm, from that spectrum alone. The index leaves out the defects' absorption, below the Tauc gap or under 0.25 eV in r²SCAN. From that cut up to the foot of the range of Tauc's fit, or to 0.2 eV above the cut if that is higher, ε₂ is capped by a curve of Tauc's form, (1 − cut/E)², which is scaled to meet the spectrum there, so that ε₂ falls to zero with no step. That shape is a choice. The cut, and the share of ε₂ that the cap keeps, are the whole glass's. A nearly gapless cell's index can be a fifth from the others'. In plain r²SCAN this cell's gap is 0.50 eV at Γ, but 0.36 eV on the spectrum's mesh, so a gap at Γ overstates its band gap.", "check_against_measurements": {"summary": "Against measurements on chalcogenide films and glasses, this method's mean error, and its root-mean-square error in a change, were: density 3% low and 4% (32 cases, and 1 with no value); Young's modulus 14% low and 20% (32 cases); index 7% high and 11% (18 cases); dielectric constant κ 4% high and 24% (8 cases, and 2 with no value); Tauc gap 22% low and 29% (27 cases). Over amorphous materials of all sorts, they were 1% high and 2% for 50 bond lengths, and 1% high and 13% for 53 coordination numbers. Between like materials the Tauc gap did no better than predicting no change. There were too few cases to judge dielectric constant κ. No formation energy or thermal conductivity was compared. The check didn't have the cap on the spectrum, or our DFT code's relaxation, spectra and levels, so the errors with those are untested.", "properties": {"density": {"bar": "met", "least_change_taken_as_resolved": "10%"}, "Young's modulus": {"bar": "missed, with an error in a change of 20%, against a bar of 13% and 44% for predicting no change", "least_change_taken_as_resolved": "22%"}, "refractive index": {"bar": "missed, with an error in a change of 11%, against a bar of 3.5% and 22% for predicting no change", "least_change_taken_as_resolved": "13%"}, "mean bond length": {"bar": "missed, with an error in a change of 2.7% among films, against a bar of 2% and 22% for predicting no change", "least_change_taken_as_resolved": "4%"}, "mean coordination number": {"bar": "missed, with an error in a change of 13% (15% among films), against a bar of 10% and 69% for predicting no change", "least_change_taken_as_resolved": "17%"}}, "failed": {"Tauc gap, between like materials": "an error in a change of 29%, against a bar of 9% and 24% for predicting no change"}}, "atoms_in_the_cell": {"Ge": 18, "Se": 24, "Te": 58}, "density_g_per_cm3": 5.142, "youngs_modulus_gpa": null, "mean_coordination": 2.52, "mean_bond_length_angstrom": 2.608, "formation_energy_ev_per_atom": 0.003, "static_dielectric_constant": 19.233, "refractive_index": 3.535, "tauc_gap_ev": 1.034, "bulk_modulus_gpa": null, "shear_modulus_gpa": null, "electronic_dielectric_constant": 12.848, "hse06_gap_between_levels_at_gamma_ev": 0.778, "failures": [], "structure_from_the_learned_potential": {"cubic_cell_side_angstrom": 15.027, "positions_angstrom": {"Ge": [[3.428, 1.485, 12.822], [8.802, 10.86, 6.581], [4.833, 7.526, 3.211], [5.4, 4.012, 3.993], [9.87, 13.849, 0.752], [3.755, 9.787, 13.518], [11.999, 1.337, 8.941], [5.784, 7.839, 12.207], [14.941, 14.647, 10.29], [9.884, 13.304, 4.104], [4.357, 11.108, 2.107], [3.519, 9.804, 8.373], [10.946, 4.348, 7.188], [1.23, 12.143, 8.186], [6.736, 2.65, 0.73], [7.12, 9.312, 3.8], [14.947, 4.163, 0.378], [4.587, 5.316, 7.214]], "Se": [[2.034, 10.907, 10.014], [9.567, 6.254, 7.413], [6.687, 11.286, 2.553], [3.707, 3.923, 8.788], [13.121, 0.962, 11.015], [4.982, 6.027, 10.87], [11.069, 3.488, 9.42], [5.641, 4.172, 14.313], [3.748, 5.441, 3.059], [14.11, 13.069, 8.669], [7.076, 10.257, 8.026], [5.323, 8.702, 5.239], [8.175, 7.822, 12.443], [6.476, 5.063, 5.814], [2.753, 6.327, 6.062], [4.979, 9.946, 11.441], [2.69, 13.756, 7.358], [4.745, 7.77, 14.329], [8.113, 12.935, 5.646], [11.693, 13.091, 5.683], [7.029, 7.465, 2.311], [7.38, 3.729, 2.745], [13.022, 5.124, 6.281], [9.229, 9.3, 4.821]], "Te": [[1.699, 1.252, 9.283], [3.896, 2.071, 4.778], [1.976, 5.387, 14.328], [11.069, 10.679, 7.826], [3.471, 14.102, 11.831], [14.775, 8.345, 7.152], [10.298, 11.663, 2.124], [11.686, 14.613, 14.098], [12.502, 8.618, 14.466], [11.77, 7.729, 10.55], [8.06, 5.52, 9.37], [5.849, 7.248, 8.778], [0.829, 13.518, 12.453], [10.303, 14.467, 8.619], [2.973, 8.896, 2.087], [12.792, 11.4, 14.673], [5.765, 2.521, 12.289], [9.145, 4.588, 13.412], [8.954, 11.743, 12.697], [9.122, 14.714, 11.153], [5.42, 0.46, 1.141], [2.842, 1.351, 0.362], [12.217, 7.662, 3.563], [13.869, 1.365, 7.004], [13.477, 0.538, 1.302], [0.236, 4.18, 2.966], [4.89, 12.04, 7.591], [12.648, 5.297, 0.206], [6.862, 13.462, 10.005], [0.791, 7.113, 12.523], [13.772, 9.643, 10.579], [4.178, 12.068, 14.714], [13.679, 13.326, 4.129], [14.864, 1.795, 14.286], [11.787, 4.267, 12.795], [9.95, 2.536, 5.608], [0.435, 1.394, 3.388], [0.974, 12.169, 1.8], [2.986, 12.756, 3.603], [1.602, 2.915, 11.537], [1.558, 6.557, 8.342], [12.576, 1.787, 4.589], [8.133, 9.58, 14.314], [9.475, 0.493, 2.738], [1.161, 9.571, 13.657], [7.094, 1.858, 7.644], [1.564, 10.253, 6.319], [14.178, 10.684, 3.222], [9.677, 9.356, 9.85], [10.877, 5.29, 3.989], [7.668, 13.567, 14.343], [5.389, 0.721, 9.489], [6.081, 0.563, 5.466], [14.68, 7.299, 2.391], [14.862, 3.976, 7.767], [10.502, 8.22, 1.196], [12.69, 11.812, 11.905], [9.043, 2.11, 14.691]]}}, "structure_relaxed_by_dft": {"cubic_cell_side_angstrom": 15.073, "positions_angstrom": {"Ge": [[3.504, 1.542, 12.865], [8.749, 10.917, 6.751], [4.84, 7.52, 3.263], [5.31, 3.969, 3.964], [9.634, 13.691, 0.847], [3.737, 9.852, 13.642], [11.876, 1.436, 8.907], [5.69, 7.793, 12.29], [14.855, 14.647, 10.311], [9.695, 13.26, 4.211], [4.321, 11.081, 2.221], [3.575, 9.777, 8.618], [11.06, 4.885, 6.002], [1.312, 12.23, 8.211], [6.957, 2.647, 0.704], [7.141, 9.315, 3.9], [14.986, 4.289, 0.26], [4.735, 5.478, 7.301]], "Se": [[2.064, 11.069, 10.119], [9.704, 6.284, 7.375], [6.682, 11.192, 2.476], [3.562, 4.036, 8.711], [12.951, 0.812, 10.97], [4.965, 5.946, 11.033], [11.631, 3.78, 9.504], [6.013, 4.128, 14.212], [3.729, 5.465, 3.029], [14.183, 13.094, 8.573], [7.076, 10.191, 8.189], [5.318, 8.711, 5.313], [8.067, 7.668, 12.342], [6.466, 4.982, 5.774], [2.818, 6.527, 6.29], [4.968, 9.958, 11.567], [2.829, 13.812, 7.45], [4.758, 7.85, 14.472], [7.89, 12.877, 5.713], [11.427, 13.428, 5.843], [7.078, 7.421, 2.466], [7.353, 3.701, 2.793], [13.458, 5.229, 6.075], [9.232, 9.345, 4.99]], "Te": [[1.541, 1.32, 9.405], [3.791, 2.011, 4.658], [2.031, 5.46, 14.318], [11.028, 10.996, 7.992], [3.328, 14.211, 11.964], [14.888, 8.391, 7.586], [10.279, 11.604, 2.293], [11.643, 14.368, 14.381], [12.293, 8.696, 14.243], [12.198, 7.671, 10.171], [9.223, 4.653, 9.296], [6.276, 6.792, 8.997], [0.589, 13.381, 12.436], [9.766, 15.023, 8.653], [2.964, 8.868, 2.144], [12.748, 11.745, 14.777], [5.918, 2.362, 12.21], [9.335, 4.29, 13.188], [9.228, 11.815, 12.396], [9.017, 14.607, 11.292], [5.561, 0.469, 0.987], [3.073, 1.537, 0.383], [12.191, 7.91, 3.446], [13.861, 1.272, 6.991], [13.645, 0.628, 1.409], [0.003, 4.401, 2.877], [4.953, 12.017, 7.608], [12.768, 5.811, 0.009], [6.747, 13.311, 9.671], [0.843, 7.173, 12.483], [14.295, 9.516, 10.254], [3.95, 12.131, 14.925], [13.422, 13.595, 4.295], [14.879, 1.873, 14.323], [12.012, 4.421, 12.748], [10.098, 2.479, 5.882], [0.453, 1.52, 3.366], [0.86, 12.121, 2.163], [3.015, 12.705, 3.797], [1.626, 3.028, 11.615], [1.787, 6.266, 8.632], [12.569, 1.842, 4.569], [8.211, 9.526, 14.089], [9.053, 0.289, 2.788], [1.158, 9.583, 13.742], [6.649, 2.118, 7.8], [1.669, 10.194, 6.515], [14.115, 10.906, 3.82], [9.984, 9.29, 9.927], [10.7, 5.603, 3.525], [7.68, 13.271, 14.212], [5.253, 0.568, 9.658], [5.966, 0.656, 5.613], [14.616, 7.311, 2.258], [14.819, 3.867, 7.779], [10.109, 8.337, 0.755], [13.046, 11.729, 11.994], [9.517, 2.323, 0.108]]}}, "structure_as_vasp_had_left_it": {"cubic_cell_side_angstrom": 15.078, "positions_angstrom": {"Ge": [[3.564, 1.497, 12.799], [8.708, 10.874, 6.664], [4.795, 7.501, 3.207], [5.34, 3.973, 3.974], [9.68, 13.787, 0.796], [3.675, 9.909, 13.603], [12.046, 1.378, 8.899], [5.718, 7.89, 12.313], [14.984, 14.658, 10.261], [9.738, 13.262, 4.168], [4.321, 11.075, 2.188], [3.541, 9.857, 8.507], [11.135, 4.414, 7.05], [1.238, 12.219, 8.195], [6.964, 2.701, 0.714], [7.109, 9.296, 3.816], [15.002, 4.273, 0.268], [4.662, 5.329, 7.297]], "Se": [[2.003, 11.027, 10.074], [9.551, 6.159, 7.256], [6.69, 11.193, 2.42], [3.61, 4.025, 8.855], [13.153, 0.923, 10.979], [4.913, 6.06, 11.008], [11.392, 3.666, 9.341], [5.992, 4.148, 14.216], [3.715, 5.419, 3.02], [14.13, 13.103, 8.606], [6.972, 10.223, 8.085], [5.285, 8.716, 5.238], [8.083, 7.74, 12.588], [6.468, 5.022, 5.793], [2.87, 6.522, 6.267], [4.931, 10.013, 11.533], [2.69, 13.855, 7.391], [4.667, 7.893, 14.44], [7.922, 12.887, 5.67], [11.504, 13.298, 5.771], [7.024, 7.404, 2.374], [7.387, 3.745, 2.805], [13.259, 5.15, 6.259], [9.193, 9.307, 4.912]], "Te": [[1.774, 1.173, 9.298], [3.867, 2.004, 4.749], [2.031, 5.518, 14.385], [10.964, 10.78, 7.941], [3.441, 14.118, 11.881], [14.874, 8.348, 7.37], [10.269, 11.654, 2.184], [11.7, 14.425, 14.313], [12.243, 8.77, 14.32], [11.87, 7.671, 10.443], [8.429, 5.158, 9.413], [6.212, 6.938, 9.015], [0.798, 13.56, 12.471], [10.113, 14.774, 8.601], [2.913, 8.875, 2.11], [12.842, 11.775, 14.687], [5.977, 2.384, 12.202], [9.392, 4.165, 13.035], [9.089, 11.626, 12.696], [9.203, 14.565, 11.258], [5.594, 0.507, 1.023], [3.063, 1.476, 0.306], [12.154, 7.871, 3.454], [14.015, 1.359, 7.017], [13.733, 0.616, 1.384], [0.022, 4.338, 2.886], [4.932, 12.102, 7.637], [12.794, 5.723, 15.025], [6.982, 13.375, 9.889], [0.808, 7.176, 12.55], [13.879, 9.62, 10.484], [4.008, 12.163, 14.903], [13.488, 13.596, 4.233], [14.981, 1.87, 14.302], [12.085, 4.246, 12.704], [10.114, 2.421, 5.696], [0.585, 1.487, 3.306], [0.965, 12.245, 2.058], [3.072, 12.716, 3.791], [1.678, 2.904, 11.52], [1.656, 6.53, 8.538], [12.663, 1.828, 4.588], [8.02, 9.576, 14.369], [9.16, 0.344, 2.783], [1.088, 9.627, 13.741], [6.9, 2.091, 7.733], [1.584, 10.263, 6.414], [14.131, 10.933, 3.527], [9.702, 9.281, 9.935], [10.798, 5.588, 4.079], [7.659, 13.464, 14.242], [5.483, 0.613, 9.605], [6.069, 0.61, 5.591], [14.558, 7.254, 2.183], [14.989, 3.977, 7.809], [10.326, 8.297, 1.047], [12.826, 11.808, 11.838], [9.532, 2.4, 0.131]]}}, "notes_on_the_results": {"why_null": "Values of youngs_modulus_gpa, bulk_modulus_gpa and shear_modulus_gpa that aren't known to be sound are left out."}, "run_times": ["melt and quench on a learned NEP in LAMMPS, and an anneal on PET-MAD-S 1.6, 6 runs (100 atoms): 1,088 to 1,328 s each on 4 vCPUs (AMD EPYC).", "r²SCAN+rVV10 relaxation in our DFT code, 6 runs (100 atoms): 102 to 455 s each on 8 vCPUs (AMD EPYC).", "r²SCAN optical spectrum and HSE06 levels in our DFT code, 6 runs (100 atoms): 136 to 216 s each on 16 vCPUs (AMD EPYC, Intel Xeon)."]}